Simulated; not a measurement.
{"material": "amorphous Mg₀.₉Sr₀.₁O₁ on GaN", "family": "amorphous insulators on GaN and silicon carbide", "design": {"channel": "GaN", "host": "Mg", "guest": "Sr", "share": 0.1, "nitrogen": 0}, "what": "one cell of amorphous Mg₀.₉Sr₀.₁O₁", "formula": "Mg58Sr6O64", "method": "Quenched from the melt with the learned potential PET-MAD, which also gave the vibrations, and relaxed with its cell in r²SCAN (our DFT code). The gap with vibrations is from one snapshot, so its difference from the gap at rest is noisy. A gap is at Γ. It passes over one filled level for every 20 anions, and up to as many empty ones that are spread over fewer than ten atoms. The optical permittivity is from r²SCAN in VASP.", "check_against_measurements": {"summary": "Barriers for holes were compared with 18 photoemission values from three groups, mostly of simple oxides on GaN. A change of insulator within one group's values was 0.63 eV off, against 1.03 eV for predicting no change, but among the metal oxides alone it was hardly better than predicting no change. Barriers for electrons failed the same check (1.6 eV off, no better than no change), and oxynitrides, the interface's own dipole and the other properties are unchecked.", "properties": {"barrier for holes": {"bar": "missed, with an error in a change of 0.63 eV, where 0.5 was allowed and predicting no change gives 1.03", "least_change_taken_as_resolved": "0.65 eV"}}, "failed": {"barrier for electrons": "an error in a change of 1.63 eV, against a bar of 0.50 and 1.60 for predicting no change"}}, "known_limit": "Against 12 measured cases on GaN and SiC, ten of this method's conduction edges were within about 0.8 eV, as often high as low. MgO's was about 3 eV too low, and that of an oxide of Al and Ti 1.5 eV too high. So a change in the barrier for electrons between insulators was no better than predicting none.", "caveats": ["By our own rule, a cell is partly crystallised if its cations' strongest Bragg peak is over half a perfect crystal's. Glassy ones have 0.15 to 0.4 of it, and some lie between.", "The hybrid's gaps of these glasses can miss those of real films by about 2 eV either way. Silica's is 9.9 eV against a measured 8.9 (Afanas'ev and Stesmans, 2000), and MgO's barriers on GaN are 2.3 eV for holes and 0.1 for electrons, against a measured 1.2 and 2.8 (Supardan and colleagues, 2019)."], "quench_ps": 14.1, "partly_crystallised": false, "density_g_cm3": 3.166, "optical_permittivity_zz": 2.975, "gap_ev": {"r2scan": 3.242, "hse06": 4.187, "dielectric_dependent_pbe0": 5.718, "dielectric_dependent_pbe0_with_vibrations": 5.51}, "cations": {"Mg": {"anions_around": 4.569, "median_bond_angstrom": 2.021}, "Sr": {"anions_around": 6.167, "median_bond_angstrom": 2.544}}, "largest_force_left_ev_angstrom": 0.032, "structure_from_learned_potential": {"lattice_angstrom": [[11.615, 0.0, 0.0], [0.0, 11.615, 0.0], [0.0, 0.0, 11.615]], "sites_fractional": [["O", 0.9212, 0.2997, 0.7022], ["Mg", 0.5986, 0.2941, 0.0192], ["O", 0.6776, 0.2724, 0.1849], ["Mg", 0.0587, 0.799, 0.0286], ["O", 0.6373, 0.7073, 0.6636], ["O", 0.9949, 0.1974, 0.045], ["O", 0.5522, 0.8555, 0.3552], ["Sr", 0.8776, 0.0551, 0.603], ["Mg", 0.6781, 0.563, 0.7471], ["Mg", 0.9641, 0.0456, 0.1455], ["O", 0.4146, 0.1972, 0.4339], ["O", 0.3505, 0.0584, 0.7412], ["O", 0.8004, 0.5519, 0.866], ["O", 0.649, 0.5537, 0.1986], ["Mg", 0.4424, 0.0883, 0.047], ["O", 0.1007, 0.1305, 0.5006], ["Mg", 0.6235, 0.967, 0.4758], ["O", 0.9193, 0.7013, 0.0465], ["Mg", 0.325, 0.3673, 0.6882], ["Mg", 0.1012, 0.9103, 0.2918], ["Mg", 0.419, 0.445, 0.9085], ["Mg", 0.4863, 0.5181, 0.2125], ["Mg", 0.8582, 0.7563, 0.2877], ["Mg", 0.6704, 0.493, 0.4498], ["Mg", 0.5828, 0.3637, 0.672], ["Mg", 0.2417, 0.6835, 0.2136], ["O", 0.2819, 0.078, 0.0041], ["Mg", 0.1227, 0.3203, 0.8125], ["Mg", 0.3814, 0.6799, 0.0196], ["Mg", 0.2825, 0.913, 0.0256], ["O", 0.539, 0.5972, 0.4061], ["O", 0.0639, 0.3536, 0.323], ["O", 0.8644, 0.0696, 0.8145], ["O", 0.7481, 0.7065, 0.4175], ["Mg", 0.0064, 0.3166, 0.1662], ["O", 0.156, 0.3699, 0.6531], ["Sr", 0.6483, 0.9902, 0.2109], ["Sr", 0.9577, 0.5076, 0.7078], ["O", 0.1521, 0.5491, 0.1497], ["Mg", 0.4014, 0.9178, 0.6343], ["Mg", 0.0014, 0.1138, 0.9049], ["O", 0.2924, 0.3458, 0.855], ["O", 0.0252, 0.9617, 0.9839], ["O", 0.2056, 0.3203, 0.1175], ["Mg", 0.0713, 0.674, 0.4208], ["Mg", 0.8435, 0.8568, 0.0729], ["Mg", 0.2739, 0.8159, 0.4466], ["Mg", 0.3815, 0.6046, 0.4522], ["O", 0.3517, 0.4802, 0.5609], ["Mg", 0.7839, 0.234, 0.351], ["O", 0.2352, 0.6489, 0.388], ["O", 0.2713, 0.8645, 0.2782], ["O", 0.5209, 0.0324, 0.5914], ["Mg", 0.8938, 0.6941, 0.872], ["O", 0.0511, 0.7597, 0.8604], ["Mg", 0.4184, 0.3644, 0.451], ["O", 0.4154, 0.6708, 0.1839], ["O", 0.5159, 0.7112, 0.922], ["Mg", 0.3197, 0.1797, 0.8653], ["Mg", 0.7418, 0.0024, 0.9105], ["O", 0.8, 0.4112, 0.3742], ["Mg", 0.0233, 0.1857, 0.36], ["Mg", 0.1856, 0.5247, 0.5829], ["Mg", 0.4843, 0.8722, 0.9109], ["O", 0.1147, 0.0761, 0.2345], ["O", 0.8009, 0.8416, 0.8875], ["Mg", 0.795, 0.7419, 0.5704], ["O", 0.043, 0.4376, 0.904], ["Mg", 0.161, 0.1601, 0.0829], ["O", 0.4793, 0.4132, 0.0619], ["Sr", 0.42, 0.6475, 0.7311], ["O", 0.3133, 0.8518, 0.8573], ["O", 0.9646, 0.6286, 0.3016], ["O", 0.6589, 0.112, 0.3899], ["O", 0.8943, 0.4358, 0.1213], ["Mg", 0.5721, 0.1865, 0.5298], ["O", 0.5009, 0.1835, 0.9219], ["O", 0.4077, 0.7612, 0.5512], ["O", 0.4489, 0.2588, 0.655], ["Mg", 0.6888, 0.8503, 0.7412], ["Mg", 0.7524, 0.4281, 0.2135], ["Mg", 0.9847, 0.5797, 0.1434], ["O", 0.4493, 0.1699, 0.1882], ["Mg", 0.6348, 0.6971, 0.2907], ["O", 0.142, 0.154, 0.8292], ["O", 0.7606, 0.2884, 0.9481], ["O", 0.8979, 0.1808, 0.2408], ["O", 0.0926, 0.8413, 0.4546], ["Mg", 0.9551, 0.4734, 0.3831], ["Mg", 0.5271, 0.1089, 0.7574], ["Mg", 0.8125, 0.2038, 0.0907], ["O", 0.2932, 0.9736, 0.5179], ["Mg", 0.8783, 0.4221, 0.9531], ["O", 0.0322, 0.5425, 0.517], ["Mg", 0.2074, 0.7026, 0.8606], ["Mg", 0.1846, 0.4636, 0.0001], ["Mg", 0.9574, 0.9072, 0.8317], ["O", 0.2194, 0.7647, 0.0588], ["O", 0.8942, 0.2228, 0.4817], ["O", 0.7252, 0.7961, 0.1788], ["Mg", 0.4314, 0.832, 0.2302], ["Mg", 0.0431, 0.2663, 0.5814], ["Sr", 0.3052, 0.076, 0.3223], ["O", 0.7916, 0.0296, 0.0683], ["Mg", 0.3616, 0.1253, 0.5797], ["O", 0.3017, 0.572, 0.9217], ["O", 0.5882, 0.3404, 0.4509], ["Mg", 0.0652, 0.7638, 0.6827], ["Mg", 0.7978, 0.2289, 0.7947], ["O", 0.904, 0.7161, 0.6903], ["Mg", 0.5511, 0.2306, 0.3087], ["Mg", 0.2003, 0.4295, 0.2603], ["O", 0.7206, 0.4657, 0.6168], ["O", 0.3704, 0.4155, 0.2922], ["Mg", 0.1316, 0.9789, 0.5497], ["Mg", 0.5719, 0.7351, 0.5022], ["O", 0.7412, 0.9044, 0.5828], ["O", 0.1939, 0.6555, 0.6923], ["Mg", 0.3721, 0.3162, 0.1488], ["Mg", 0.2047, 0.9927, 0.7995], ["Mg", 0.7994, 0.3234, 0.5755], ["O", 0.6842, 0.2199, 0.668], ["O", 0.5306, 0.4763, 0.7842], ["O", 0.0694, 0.9369, 0.6999], ["Sr", 0.6834, 0.6491, 0.0231], ["O", 0.4546, 0.921, 0.0794], ["O", 0.5975, 0.9649, 0.8291], ["O", 0.9584, 0.8805, 0.2084]]}, "structure_after_r2scan": {"lattice_angstrom": [[11.462, -0.027, -0.16], [-0.027, 11.812, 0.086], [-0.16, 0.086, 11.468]], "sites_fractional": [["O", 0.9194, 0.3054, 0.7176], ["Mg", 0.5986, 0.2889, 0.0239], ["O", 0.6862, 0.2669, 0.1932], ["Mg", 0.0581, 0.8015, 0.0282], ["O", 0.6351, 0.6965, 0.6693], ["O", 0.9993, 0.1903, 0.045], ["O", 0.5472, 0.8608, 0.351], ["Sr", 0.8296, 0.0539, 0.6057], ["Mg", 0.6764, 0.5537, 0.7473], ["Mg", 0.9671, 0.0492, 0.1555], ["O", 0.4096, 0.196, 0.4279], ["O", 0.3365, 0.0648, 0.738], ["O", 0.7982, 0.5515, 0.8704], ["O", 0.6572, 0.5477, 0.2142], ["Mg", 0.441, 0.0901, 0.042], ["O", 0.143, 0.1469, 0.5146], ["Mg", 0.6012, 0.9674, 0.4755], ["O", 0.9153, 0.6995, 0.0463], ["Mg", 0.3236, 0.3751, 0.694], ["Mg", 0.1099, 0.9049, 0.2822], ["Mg", 0.4228, 0.4472, 0.9112], ["Mg", 0.4904, 0.5168, 0.2166], ["Mg", 0.8628, 0.7469, 0.2771], ["Mg", 0.671, 0.4907, 0.45], ["Mg", 0.5795, 0.3629, 0.6602], ["Mg", 0.2451, 0.6841, 0.2133], ["O", 0.2796, 0.0879, 0.9944], ["Mg", 0.1192, 0.3345, 0.8216], ["Mg", 0.3829, 0.6837, 0.0192], ["Mg", 0.2628, 0.9217, 0.0032], ["O", 0.544, 0.6046, 0.4139], ["O", 0.071, 0.3591, 0.3262], ["O", 0.8608, 0.0717, 0.816], ["O", 0.762, 0.708, 0.4114], ["Mg", 0.0185, 0.3144, 0.1661], ["O", 0.1512, 0.3813, 0.661], ["Sr", 0.6494, 0.9897, 0.2122], ["Sr", 0.9554, 0.5096, 0.7054], ["O", 0.1605, 0.5509, 0.1464], ["Mg", 0.389, 0.9236, 0.6442], ["Mg", 0.0057, 0.1179, 0.8976], ["O", 0.2907, 0.3487, 0.866], ["O", 0.0745, 0.9665, 0.9489], ["O", 0.204, 0.3201, 0.1224], ["Mg", 0.0684, 0.6757, 0.4167], ["Mg", 0.8361, 0.8529, 0.0682], ["Mg", 0.2723, 0.8114, 0.4495], ["Mg", 0.3847, 0.6058, 0.4561], ["O", 0.3496, 0.4814, 0.5609], ["Mg", 0.7945, 0.2233, 0.3565], ["O", 0.2342, 0.6466, 0.3893], ["O", 0.273, 0.8524, 0.2771], ["O", 0.5114, 0.0341, 0.5945], ["Mg", 0.8918, 0.6937, 0.8703], ["O", 0.0492, 0.7602, 0.8595], ["Mg", 0.4089, 0.3598, 0.4551], ["O", 0.4236, 0.6692, 0.1842], ["O", 0.5196, 0.7169, 0.9247], ["Mg", 0.3177, 0.1855, 0.8564], ["Mg", 0.7397, 0.0032, 0.9091], ["O", 0.8063, 0.3979, 0.3886], ["Mg", 0.0407, 0.1999, 0.3806], ["Mg", 0.1831, 0.5289, 0.5809], ["Mg", 0.4811, 0.8743, 0.9138], ["O", 0.1275, 0.0691, 0.2355], ["O", 0.8035, 0.8461, 0.8875], ["Mg", 0.7917, 0.7382, 0.5701], ["O", 0.0425, 0.4462, 0.9141], ["Mg", 0.1671, 0.1594, 0.0889], ["O", 0.4858, 0.4117, 0.0664], ["Sr", 0.4207, 0.6503, 0.7335], ["O", 0.3152, 0.855, 0.8437], ["O", 0.969, 0.6218, 0.2913], ["O", 0.6603, 0.1108, 0.3984], ["O", 0.8971, 0.4283, 0.1243], ["Mg", 0.5572, 0.1847, 0.5332], ["O", 0.5047, 0.1821, 0.9178], ["O", 0.4081, 0.7637, 0.5541], ["O", 0.4361, 0.2608, 0.6513], ["Mg", 0.678, 0.8388, 0.7471], ["Mg", 0.7588, 0.4204, 0.2215], ["Mg", 0.9896, 0.5732, 0.1338], ["O", 0.4565, 0.1723, 0.1833], ["Mg", 0.6346, 0.6975, 0.2948], ["O", 0.1265, 0.17, 0.7955], ["O", 0.7593, 0.2886, 0.9526], ["O", 0.9121, 0.1792, 0.2493], ["O", 0.0845, 0.8414, 0.4429], ["Mg", 0.9602, 0.4733, 0.3837], ["Mg", 0.5172, 0.1076, 0.7549], ["Mg", 0.8189, 0.2043, 0.094], ["O", 0.2862, 0.9659, 0.5129], ["Mg", 0.876, 0.4209, 0.9527], ["O", 0.0266, 0.5517, 0.5174], ["Mg", 0.2074, 0.7069, 0.8585], ["Mg", 0.1922, 0.4682, 0.0007], ["Mg", 0.9594, 0.9075, 0.8246], ["O", 0.2251, 0.7671, 0.0521], ["O", 0.9077, 0.2069, 0.4966], ["O", 0.7219, 0.7953, 0.1763], ["Mg", 0.4309, 0.8297, 0.2221], ["Mg", 0.0566, 0.2393, 0.6271], ["Sr", 0.3247, 0.0576, 0.3165], ["O", 0.7978, 0.0285, 0.0699], ["Mg", 0.3253, 0.1325, 0.5711], ["O", 0.3068, 0.575, 0.9194], ["O", 0.5811, 0.3428, 0.4589], ["Mg", 0.061, 0.7654, 0.6784], ["Mg", 0.7926, 0.2314, 0.7989], ["O", 0.9003, 0.7153, 0.6923], ["Mg", 0.554, 0.2341, 0.3124], ["Mg", 0.2053, 0.4357, 0.263], ["O", 0.7254, 0.4616, 0.6188], ["O", 0.3747, 0.4165, 0.2925], ["Mg", 0.122, 0.9818, 0.5364], ["Mg", 0.5712, 0.7428, 0.5094], ["O", 0.7138, 0.8882, 0.5795], ["O", 0.1925, 0.661, 0.6883], ["Mg", 0.3737, 0.3161, 0.1519], ["Mg", 0.1865, 0.003, 0.7921], ["Mg", 0.8086, 0.3236, 0.5735], ["O", 0.6821, 0.2173, 0.6648], ["O", 0.5259, 0.47, 0.7794], ["O", 0.0567, 0.938, 0.6854], ["Sr", 0.6844, 0.6393, 0.0292], ["O", 0.4519, 0.9272, 0.0785], ["O", 0.5935, 0.9627, 0.8273], ["O", 0.9721, 0.8782, 0.1832]]}, "run_times": ["r²SCAN and HSE06 on the channel's crystal in our DFT code (4 atoms): 11 s on 16 vCPUs (Intel Xeon).", "melt, quench and vibrations of the glass with PET-MAD, 6 runs (128 atoms): 2,648 to 3,063 s each on 4 vCPUs (AMD EPYC).", "r²SCAN relaxation of the glass in our DFT code, 6 runs (128 atoms): 119 to 839 s each on 16 vCPUs (AMD EPYC, Intel Xeon).", "levels of the glass in our DFT code, once with HSE06 and twice with dielectric-dependent PBE0, 6 runs (128 atoms): 311 to 452 s each on 16 vCPUs (AMD EPYC).", "melt and quench of the insulator on the channel with PET-MAD, 10 runs (311 atoms): 1,602 to 6,349 s each on 16 vCPUs (AMD EPYC).", "r²SCAN relaxation of the stack in our DFT code, 10 runs (401 atoms): 277 to 1,427 s each on 16 vCPUs (AMD EPYC, Intel Xeon)."]}